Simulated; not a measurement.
{"formula": "Ta2NbGe", "space_group": "Cmcm", "property": "relaxed structure and formation energy", "method": {"name": "r²SCAN", "program": "dft", "known_error": "On alloys and other crystals with few anions or none in our tests, it missed measured formation enthalpies by 0.05 eV per atom and volumes by 1.5% on average. Its competing phases and elements may have used any of our builds. Put on one zero, their energies agreed within 0.13 meV per atom in nine of ten, but about one magnetic run in fifty ended in another state."}, "notes": ["A learned potential took the relaxation's first steps, and DFT finished it. No distortion of lower symmetry was looked for, except any that an order of spins or orbitals brings, so the crystal may be unstable against one.", "The values with spin–orbit coupling rest on a further run, with no atom moved. All the others leave it out.", "The hull is built from a list of measured and predicted phases of these elements, in the same method. Most of those were relaxed by a learned potential and then loosely by DFT, which in a few left the potential's cell as it was.", "In our tests the cohesive energies of 22 transition metals missed by 0.4 eV per atom on average, and a compound carries its elements' errors in proportion.", "The states at the Fermi level are averaged over about 0.1 eV.", "The formation energy is relative to bcc Ta, bcc Nb and diamond Ge.", "Our list of phases has no other structure of this formula, so none was compared."], "structure": {"cell": {"a": 3.482, "b": 9.872, "c": 8.13}, "sites": [["Ta", "8f", 0, 0.1397, 0.0524], ["Nb", "4c", 0, 0.4624, 0.25], ["Ge", "4c", 0, 0.7506, 0.25]], "relaxed_in": "r²SCAN", "before_relaxation": {"source": "a calculated one from the Alexandria database", "space_group": "Cmcm", "cell": {"a": 3.492, "b": 9.916, "c": 8.195}, "sites": [["Ta", "8f", 0, 0.139, 0.0518], ["Nb", "4c", 0, 0.4621, 0.25], ["Ge", "4c", 0, 0.7501, 0.25]]}}, "values": {"formation_energy_eV_per_atom": -0.301, "energy_above_hull_meV_per_atom": 56, "cohesive_energy_eV_per_atom": 6.86, "band_gap_eV": 0.0, "states_at_fermi_level_per_eV_per_atom": 0.46, "unenhanced_sommerfeld_coefficient_mJ_per_K2_per_mol_of_atoms": 1.08, "density_g_per_cm3": 12.54, "volume_Å3_per_atom": 17.46, "magnetic_order": "none", "formation_energy_with_spin_orbit_eV_per_atom": -0.307, "band_gap_with_spin_orbit_eV": 0.0, "states_at_fermi_level_with_spin_orbit_per_eV_per_atom": 0.46, "dimensions_of_bonding": 3, "is_polar": false, "nearest_neighbours_Å": {"Ta–Ge": 2.61, "Nb–Ge": 2.72}, "neighbours": {"Ta": "3 Ge (2 at 2.61 and 1 at 2.69 Å), 6 Ta at 2.89 to 3.48 Å and 5 Nb (2 at 2.95, 2 at 3.18 and 1 at 3.57 Å)", "Nb": "3 Ge (2 at 2.72 and 1 at 2.84 Å), 10 Ta (4 at 2.95, 4 at 3.18 and 2 at 3.57 Å) and 2 Nb at 3.48 Å", "Ge": "6 Ta (4 at 2.61 and 2 at 2.69 Å) and 3 Nb (2 at 2.72 and 1 at 2.84 Å)"}, "shortest_distances_of_other_pairs_Å": {"Ge–Ge": 3.48}, "lowest_mixture_of_other_formulas": [{"formula": "Ta3Ge", "space_group": "P4_2/n", "share_of_atoms": 0.5, "formation_energy_eV_per_atom": -0.329, "structure_is_from": "the Materials Project"}, {"formula": "Nb2Ge", "space_group": "Pnma", "share_of_atoms": 0.375, "formation_energy_eV_per_atom": -0.511, "structure_is_from": "Alexandria"}, {"formula": "Ta", "space_group": "P-42_1m", "share_of_atoms": 0.125, "formation_energy_eV_per_atom": -0.01, "lies_below_the_elements_reference": true, "structure_is_from": "the Materials Project"}], "energy_above_that_mixture_meV_per_atom": 56}, "notes_on_the_results": {"notes": ["No lower state came from starting with parallel spins."]}, "run_times": {"relaxation_and_ground_state": ["The learned potential PET-MAD, first guess at the structure, which DFT may not use (8 atoms): 14 s on 4 vCPUs (AMD EPYC).", "r²SCAN single point, 5 runs (8 atoms): from 10 s (240 k-points, light settings) to 25 s (600 k-points) on 4 vCPUs (AMD EPYC), summing to 78 s.", "r²SCAN relaxation (8 atoms, 288 k-points, 7 steps): 10 s on 16 vCPUs (AMD EPYC).", "r²SCAN single point with band energies (8 atoms, 324 k-points, bands at 286 k-points): 11 s on 16 vCPUs (AMD EPYC).", "r²SCAN single point with density of states (8 atoms, 144 k-points, 1,152-point k-mesh for the density of states): 24 s on 4 vCPUs (AMD EPYC).", "r²SCAN+SOC single point with density of states (8 atoms, 144 k-points, 1,152-point k-mesh for the density of states): 20 s on 16 vCPUs (AMD EPYC).", "Together these used 19 vCPU-minutes."]}}